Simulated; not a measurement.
{"formula": "Mg3Ag4Al4", "space_group": "Immm", "property": "relaxed structure and formation energy", "method": {"name": "r²SCAN", "program": "dft", "known_error": "On alloys and other crystals with few anions or none in our tests, it missed measured formation enthalpies by 0.05 eV per atom and volumes by 1.5% on average. Its competing phases and elements may have used any of our builds. Put on one zero, their energies agreed within 0.13 meV per atom in nine of ten, but about one magnetic run in fifty ended in another state."}, "notes": ["A learned potential took the relaxation's first steps, and DFT finished it. No distortion of lower symmetry was looked for, except any that an order of spins or orbitals brings, so the crystal may be unstable against one.", "The hull is built from a list of measured and predicted phases of these elements, in the same method. Most of those were relaxed by a learned potential and then loosely by DFT, which in a few left the potential's cell as it was.", "In our tests the cohesive energies of 22 transition metals missed by 0.4 eV per atom on average, and a compound carries its elements' errors in proportion.", "The states at the Fermi level are averaged over about 0.1 eV.", "A label such as Mg1 counts that element's sites, in the structure's order.", "The formation energy is relative to hcp Mg, fcc Ag and fcc Al.", "Our list of phases has no other structure of this formula, so none was compared."], "structure": {"cell": {"a": 4.133, "b": 7.601, "c": 13.259}, "sites": [["Mg", "2a", 0, 0, 0], ["Mg", "4j", 0.5, 0, 0.3852], ["Ag", "4h", 0, 0.1903, 0.5], ["Ag", "4i", 0, 0, 0.2345], ["Al", "8l", 0, 0.3132, 0.3212]], "relaxed_in": "r²SCAN", "before_relaxation": {"source": "a calculated one from the Alexandria database", "space_group": "Immm", "cell": {"a": 4.085, "b": 7.736, "c": 13.487}, "sites": [["Mg", "2a", 0, 0, 0], ["Mg", "4j", 0.5, 0, 0.3854], ["Ag", "4h", 0, 0.1932, 0.5], ["Ag", "4i", 0, 0, 0.2348], ["Al", "8l", 0, 0.3112, 0.3212]]}}, "values": {"formation_energy_eV_per_atom": -0.043, "energy_above_hull_meV_per_atom": 98, "cohesive_energy_eV_per_atom": 2.86, "band_gap_eV": 0.0, "states_at_fermi_level_per_eV_per_atom": 0.26, "unenhanced_sommerfeld_coefficient_mJ_per_K2_per_mol_of_atoms": 0.62, "density_g_per_cm3": 4.88, "volume_Å3_per_atom": 18.93, "magnetic_order": "none", "dimensions_of_bonding": 3, "is_polar": false, "nearest_neighbours_Å": {"Ag–Al": 2.55, "Mg–Ag": 2.87}, "neighbours": {"Mg1": "6 Ag (2 at 3.11 and 4 at 3.13 Å) and 8 Al at 3.45 Å", "Mg2": "6 Ag (2 at 2.87 and 4 at 2.95 Å), 1 Mg at 3.05 Å and 6 Al (2 at 3.08 and 4 at 3.26 Å)", "Ag1": "2 Al at 2.55 Å (137° apart), 1 Ag at 2.89 Å and 6 Mg (4 at 2.95 and 2 at 3.13 Å)", "Ag2": "6 Al (4 at 2.61 and 2 at 2.64 Å) and 3 Mg (2 at 2.87 and 1 at 3.11 Å)", "Al": "4 Ag (1 at 2.55, 2 at 2.61 and 1 at 2.64 Å), 3 Al (1 at 2.84 and 2 at 2.96 Å) and 5 Mg (1 at 3.08, 2 at 3.26 and 2 at 3.45 Å)"}, "lowest_mixture_of_other_formulas": [{"formula": "MgAgAl", "space_group": "Cmcm", "share_of_atoms": 0.545, "formation_energy_eV_per_atom": -0.153, "structure_is_from": "our own calculations"}, {"formula": "MgAg2Al", "space_group": "Fm-3m", "share_of_atoms": 0.364, "formation_energy_eV_per_atom": -0.158, "structure_is_from": "the Materials Project"}, {"formula": "Al", "share_of_atoms": 0.091}], "energy_above_that_mixture_meV_per_atom": 98}, "notes_on_the_results": {"notes": ["No lower state came from starting with parallel spins."]}, "run_times": {"relaxation_and_ground_state": ["The learned potential PET-MAD, first guess at the structure, which DFT may not use (11 atoms): 12 s on 4 vCPUs (AMD EPYC).", "r²SCAN single point, 4 runs (11 atoms): from 7 s (192 k-points, light settings) to 21 s (192 k-points, spin-polarised, light settings) on 4 vCPUs (Intel Xeon), summing to 66 s.", "r²SCAN single point (11 atoms, 480 k-points): 7 s on 16 vCPUs (Intel Xeon).", "r²SCAN relaxation (11 atoms, 192 k-points, 6 steps): 6 s on 16 vCPUs (AMD EPYC).", "r²SCAN single point with band energies (11 atoms, 225 k-points, bands at 193 k-points): 7 s on 16 vCPUs (AMD EPYC).", "Together these used 11 vCPU-minutes."]}}